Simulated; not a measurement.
{"formula": "CaRh6As4", "space_group": "P-6m2", "property": "orbital make-up of the electronic states", "method": {"name": "r²SCAN, with Löwdin's projections of the states", "program": "our DFT code", "known_error": "In our tests on 61 crystals, our DFT code and VASP agreed within 0.05 eV on a centre and 1 point on a share nine times in ten, but another choice of orbitals often changes a share by 10 to 60% of itself, and typically moves a centre by 0.1 eV, or by 0.3 for an early metal's d and 0.7 for a metal's p."}, "notes": ["Our DFT code projects the states on free atoms' orbitals, made orthogonal by Löwdin's method, and our own script averages over energy, so counts and shares are approximate.", "A shell's centre is the mean energy of the middle 80% of its filled states, over all its element's atoms, and its marks are the means around their 10% and 90% points. Its count includes its share of the bonds, so a formally empty shell has one too.", "Energies are from the Fermi level, and states are counted down to −12 eV, or −17 for As 4s and As 4p. A shell may have gaps between its marks, so its centre is a mean and needn't be a level. Weight in a distant band can pull a mark far out, and the centre too.", "Densities of states are of both spins, and are converged to about 5%, except beside narrow peaks and in dips. Those at the Fermi level are averaged over about 0.1 eV, so beside a steep edge they take in its tail.", "The rest of the states lies in shells that aren't named, such as most elements' outer s, or in no orbital, as between the atoms. Most metals' empty p shells aren't projected on, so their neighbours' counts and shares take in part of that weight.", "The empty d shell of Ca is projected on for the shares, and not for the counts.", "The d shell of Ca is wide enough to take in part of the neighbours' states, so its weight at the Fermi level can be too high."], "structure": {"cell": {"a": 7.229, "c": 3.772}, "sites": [["Ca", "1a", 0, 0, 0], ["Rh", "3j", 0.5347, 0.4653, 0], ["Rh", "3k", 0.1999, 0.8001, 0.5], ["As", "1c", "1/3", "2/3", 0], ["As", "3k", 0.8118, 0.1882, 0.5]], "relaxed_in": "r²SCAN", "starting_structure": "a measured one from the Crystallography Open Database"}, "values": {"filled_shells": {"Rh 4d": {"electrons_per_atom": 8.3, "centre_eV": -2.92, "lower_mark_eV": -5.5, "upper_mark_eV": -1.1}, "As 4s": {"electrons_per_atom": 1.6, "centre_eV": -12.46, "lower_mark_eV": -13.4, "upper_mark_eV": -7.3}, "As 4p": {"electrons_per_atom": 3.5, "centre_eV": -5.0, "lower_mark_eV": -6.9, "upper_mark_eV": -1.8}}, "states_at_the_fermi_level_per_eV_per_atom": 0.47, "mean_states_per_eV_per_atom_in_ranges_from_the_fermi_level": {"−1.5 to 0 eV": 0.57, "−0.3 to 0 eV": 0.47, "0 to 0.3 eV": 0.44, "0 to 1.5 eV": 0.46}, "shares_at_the_fermi_level_percent": {"Rh 4d": 70, "As 4p": 20, "Ca 3d": 3, "As 4s": 2, "the rest": 4}, "states_at_the_fermi_level_per_eV_per_atom_of_its_element": {"Ca 3d": 0.17, "Rh 4d": 0.61, "As 4s": 0.026, "As 4p": 0.26}}, "ground_state": {"method": "r²SCAN", "program": "our DFT code", "energy_above_hull_meV_per_atom": 0, "magnetic_order": "none"}, "notes_on_the_results": {"notes": ["Within 1.5 eV of the Fermi level the density of states, per eV and atom and averaged over about 0.1 eV, is highest (1.43) at the lower end of that range. Within 1.5 eV of the Fermi level it is lowest (0.29) at +0.85 eV."]}, "run_times": {"this_property": ["Our DFT code, r²SCAN single point with density of states, 2 runs (11 atoms, 360 k-points, 2,057-point k-mesh for the density of states): 26 to 30 s each on 16 vCPUs (AMD EPYC).", "Of these, the runs added for the analysis of the shells (methods run: r²SCAN) used 6.9 vCPU-minutes.", "Of these, the runs added for the analysis of the Fermi level (methods run: r²SCAN) used 8.0 vCPU-minutes.", "A calculation may also rest on runs that weren't added for it."]}}